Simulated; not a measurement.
{"formula": "Mn2N", "space_group": "Pbcn", "property": "core-level shift in X-ray photoemission", "of": {"line": "N 1s", "reference": "TiN, in space group 225"}, "method": {"name": "r²SCAN without spin–orbit coupling, with a core electron lifted to the Fermi level on one atom in a supercell of 96 atoms, and the valence electrons relaxed (ΔSCF). Our own script subtracts the reference crystal's result", "program": "VASP 6.6.1", "known_error": "Our only tests on magnets were ten lines of Fe, Co, Ni, NiO, Co₃Sn₂S₂, CuBi₂O₄ and VN (to which r²SCAN gives moments), of which divalent Cu's lay 1.5 eV below the measured one, and the others from 0.7 below to 0.4 above, while in ionic oxides without moments most lines were about 1 eV too high."}, "notes": ["The spins were started in the crystal's antiferromagnetic order. The reference, TiN, is calculated with no moments allowed, so any shift includes what the moments themselves do.", "A positive shift is a higher binding energy than the reference's. The initial-state part is from the level's depth in the ground state, and the screening part is positive where the hole is screened less well than in the reference. Satellites, vibrations and surfaces are left out.", "The level's depth is from the crystal's own cell, and the screening part from two runs of the supercell with the same settings, with the hole and without. There the hole's atom is a species of its own, and the others may have softer PAW files.", "The reference was calculated at its measured structure.", "The remaining notes are on the crystal's structure and ground state.", "r²SCAN can give a metal moments that are too large, or that the real one lacks, and can choose the wrong order.", "r²SCAN's large moments on Mn made several metals' volumes over 5% too large in our tests."], "caution": "The crystal's structure or ground state is in some doubt; see the notes after the results.", "structure": {"cell": {"a": 4.641, "b": 5.756, "c": 4.984}, "sites": [["Mn", "8d", 0.2473, 0.1255, 0.0874], ["N", "4c", 0, 0.3705, 0.25]], "relaxed_in": "r²SCAN", "starting_structure": "a calculated one from the Materials Project"}, "values": {"binding_energy_from_the_fermi_level_eV": 397.21, "binding_energy_shift_eV": 0.04, "initial_state_part_eV": 0.2, "screening_part_eV": -0.16, "counted_from": "the Fermi level", "reference_counted_from": "the Fermi level"}, "ground_state": {"method": "r²SCAN", "program": "our DFT code", "energy_above_hull_meV_per_atom": 38, "magnetic_order": "antiferromagnetic"}, "notes_on_the_results": {"notes": ["The remaining notes are on the crystal's structure and ground state.", "Another structure of this formula, one built by analogy in space group P4_2/mnm, lies 33 meV per atom below the crystal.", "A non-collinear magnetic order, of which none was calculated, is likely to be lower.", "In its magnetic order, a distortion strains the crystal by up to 0.2% and shifts atoms by up to 0.04 Å, which is averaged out in the structure that is given."]}, "run_times": {"this_property": ["VASP, r²SCAN ground state with its core levels, 2 runs: 46 s (2 atoms, 22×22×22 k-mesh) and 42 min (24 atoms, 336 k-points, spin-polarised) on 16 vCPUs (AMD EPYC).", "VASP, r²SCAN ΔSCF core-level binding energy from a ground state and a core-hole run, 2 runs: 6.1 min (54 atoms, 4×4×4 k-mesh) and 94 min (96 atoms, 3×3×3 k-mesh, spin-polarised) on 16 vCPUs.", "Together these used 38 vCPU-hours.", "Its runs, timed or not, include those on its reference."]}}